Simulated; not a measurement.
{"formula": "Mg2Mn3O8", "space_group": "R-3m", "property": "effective masses", "method": {"name": "r²SCAN+U without spin–orbit coupling or phonons, as the bare bands' conductivity masses, averaged over each edge's carriers at 300 K", "program": "The DFT code and BoltzTraP2 26.3.1", "known_error": "We have no test on magnets, whose masses depend strongly on the functional and the U."}, "notes": ["A carrier's mass is the harmonic mean over directions.", "The distance to the next band is the least at one k-point, among the states within 0.1 eV of the edge.", "A density-of-states mass is that of one band with both spins which would hold as many carriers.", "The moments are held in their order, which a real crystal may have lost at 300 K. Another order, even of nearly the same energy, can halve or double a heavy mass.", "These masses can depend strongly on the U, and with the same U two codes differed by a quarter in one of our tests. Real carriers in such a crystal may hop as small polarons, which are left out.", "Coordinates of k are in the reciprocal axes of the conventional cell.", "The remaining notes are on the crystal's structure and ground state.", "In our tests on oxides, the gap in r²SCAN with a U missed measured ones by 0.5 eV on average, and was about as often too wide as too narrow.", "r²SCAN+U can choose the wrong magnetic order, or give one to a crystal that really has none."], "caution": "Some of these results are doubtful; see the notes after them.", "values": {"electron_mass_mₑ": 1.1, "electron_masses_by_direction_mₑ": {"in the ab plane": 1.0, "along c": 1.4}, "electron_density_of_states_mass_mₑ": 2.3, "effective_density_of_conduction_states_at_300_K_per_cm3": 8.6e+19, "conduction_bottom_at": "near k = (0, 0.45, 0.12)", "distance_to_the_next_conduction_band_of_its_spin_eV": 0.26, "distance_to_the_conduction_bottom_of_the_other_spin_eV": 0.32, "hole_mass_mₑ": 2.9, "hole_masses_by_direction_mₑ": {"in the ab plane": 2.2, "along c": 7.5}, "hole_density_of_states_mass_mₑ": 4.6, "effective_density_of_valence_states_at_300_K_per_cm3": 2.5e+20, "valence_top_at": "zone-boundary point k = (0, 0, 1.5)", "distance_to_the_next_valence_band_of_its_spin_eV": 0.0, "distance_to_the_valence_top_of_the_other_spin_eV": 0.17}, "structure": {"cell": {"a": 5.651, "c": 14.318}, "sites": [["Mg", "6c", 0, 0, 0.3511], ["Mn", "9d", 0.5, 0, 0.5], ["O", "6c", 0, 0, 0.0986], ["O", "18h", 0.1539, 0.8461, 0.2412]], "relaxed_in": "r²SCAN+U (U = 1.7 eV on Mn)", "starting_structure": "a guess, made by putting other elements into another crystal's structure, and relaxing or resizing it with learned potentials"}, "ground_state": {"method": "r²SCAN+U", "program": "dft", "energy_above_hull_meV_per_atom": 0, "magnetic_order": "ferromagnetic"}, "notes_on_the_results": {"notes": ["Two bands of one spin meet at the valence top.", "HSE06 puts the valence top near k = (0.25, 0.25, 0), so the holes' masses may differ from these."]}, "run_times": {"this_property": ["r²SCAN+U single point with band energies, 5 runs (13 atoms, 400 k-points, spin-polarised): from 10 s (bands at 49 k-points) to 25 s (bands at 259 k-points) on 16 vCPUs (AMD EPYC), summing to 1.7 min.", "r²SCAN+U single point with band energies (13 atoms, 400 k-points, bands at 2 k-points, spin-polarised): 20 s on 4 vCPUs (AMD EPYC).", "BoltzTraP2, band interpolation and Boltzmann transport (13 atoms, 13 bands, 547 irreducible k-points): 10 s on 4 vCPUs (AMD EPYC).", "Together these used 30 vCPU-minutes."]}}